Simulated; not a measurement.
{"formula": "YNb2B6", "space_group": "P6/mmm", "property": "Bader charges", "method": {"name": "r²SCAN, with Bader's analysis of the density", "program": "our DFT code", "known_error": "In our tests on over 100 crystals, our DFT code's and VASP's mean charges of an element differed by 0.01 e in the median, and by about 0.3 e at most, in perchlorates, where our DFT code's match a calculation with all the electrons."}, "notes": ["A Bader charge is not an oxidation state: in a salt it's usually smaller, and in an alloy it also counts how the atoms share the space.", "Our own script averages the atoms' charges, and gives any maximum of the density on a bond between two like atoms of a non-metal or metalloid to those atoms.", "Electrons between the atoms, as in an electride, count as an atom's unless the density has a maximum there."], "structure": {"cell": {"a": 5.453, "c": 3.497}, "sites": [["Y", "1a", 0, 0, 0], ["Nb", "2c", "1/3", "2/3", 0], ["B", "6k", 0.3392, 0, 0.5]], "relaxed_in": "r²SCAN", "starting_structure": "a calculated one from the Alexandria database"}, "values": {"mean_charges_e": {"Y": 1.55, "Nb": 1.39, "B": -0.72}, "mean_basin_volumes_Å3": {"Y": 11.6, "Nb": 12.4, "B": 8.9}}, "ground_state": {"method": "r²SCAN", "program": "our DFT code", "energy_above_hull_meV_per_atom": 47, "magnetic_order": "none"}, "run_times": {"this_property": ["Our DFT code, r²SCAN single point with Bader charges (9 atoms, 1,134 k-points): 13 s on 4 vCPUs (AMD EPYC)."]}}